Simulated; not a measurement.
{"formula": "Y4GeAs2Se", "space_group": "P2/m", "property": "Bader charges", "method": {"name": "r²SCAN, with Bader's analysis of the density", "program": "our DFT code", "known_error": "In our tests on over 100 crystals, our DFT code's and VASP's mean charges of an element differed by 0.01 e in the median, and by about 0.3 e at most, in perchlorates, where our DFT code's match a calculation with all the electrons."}, "notes": ["Sites are numbered by element in the order of the structure's list, and are given only where an element's atoms differ by 0.05 e or more.", "A Bader charge is not an oxidation state: in a salt it's usually smaller, and in an alloy it also counts how the atoms share the space.", "Our own script averages the atoms' charges, and gives any maximum of the density on a bond between two like atoms of a non-metal or metalloid to those atoms.", "Electrons between the atoms, as in an electride, count as an atom's unless the density has a maximum there."], "structure": {"cell": {"a": 7.139, "b": 4.112, "c": 7.153, "beta": 109.23}, "sites": [["Y", "2m", 0.2556, 0, 0.7599], ["Y", "2n", 0.2512, 0.5, 0.2463], ["Ge", "1a", 0, 0, 0], ["As", "1e", 0.5, 0.5, 0], ["As", "1g", 0.5, 0, 0.5], ["Se", "1f", 0, 0.5, 0.5]], "relaxed_in": "r²SCAN", "starting_structure": "a calculated one from the Alexandria database"}, "values": {"mean_charges_e": {"Y": 1.79, "Ge": -1.98, "As": -1.85, "Se": -1.48}, "charges_of_unlike_sites_e": {"As1": -1.88, "As2": -1.83}, "mean_basin_volumes_Å3": {"Y": 15.9, "Ge": 34.8, "As": 33.8, "Se": 32.5}}, "ground_state": {"method": "r²SCAN", "program": "our DFT code", "energy_above_hull_meV_per_atom": 12, "magnetic_order": "none"}, "run_times": {"this_property": ["Our DFT code, r²SCAN single point with Bader charges (8 atoms, 420 k-points): 13 s on 16 vCPUs (AMD EPYC)."]}}